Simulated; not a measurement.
{"formula": "DyCuGe", "space_group": "P6_3mc", "property": "cell", "units": {"volume": "Å³ per atom", "a": "Å", "c": "Å"}, "notes": ["A calculated cell leaves out zero-point and thermal expansion, unless its method names them.", "The starting structure is a calculated one from the Materials Project, with 6 atoms in the primitive cell.", "Our PAW files hold the 4f electrons of Dy in the core, as those of a trivalent ion, so its 4f moments and levels are left out unless a method treats that shell by name.", "A method without structure_from relaxed the crystal itself. Its time sums all of its runs on this crystal, with any search of magnetic orders. A method with structure_from starts from that ground state, whose runs its time leaves out, and so does one with relaxed_again_from, which then relaxes the crystal by its own method. Runs on elements and free atoms, which many crystals share, are mostly left out too. Machines differ, so like runs' times can differ severalfold. K-points are counted before symmetry."], "calculated": {"the local density approximation": [{"method": "LDA", "program": "our DFT code", "values": {"volume": 17.5, "a": 4.166, "c": 6.985}, "vCPU_hours": 0.26, "longest_run": "Our DFT code, LDA relaxation (6 atoms, 486 k-points, 8 steps): 98 s on 4 vCPUs (Intel Xeon)"}], "GGAs": [{"method": "AM05", "program": "VASP 6.6.1", "values": {"volume": 18.09, "a": 4.213, "c": 7.06}}, {"method": "BLYP", "program": "our DFT code", "values": {"volume": 20.11, "a": 4.302, "c": 7.527}, "vCPU_hours": 0.26, "longest_run": "Our DFT code, BLYP relaxation (6 atoms, 405 k-points, 10 steps): 1.8 min on 4 vCPUs (Intel Xeon)"}, {"method": "PBE", "program": "our DFT code", "values": {"volume": 19.05, "a": 4.259, "c": 7.279}, "vCPU_hours": 0.21, "longest_run": "Our DFT code, PBE relaxation (6 atoms, 405 k-points, 5 steps): 53 s on 4 vCPUs (Intel Xeon)"}, {"method": "PBEsol", "program": "our DFT code", "values": {"volume": 18.12, "a": 4.209, "c": 7.086}, "vCPU_hours": 0.21, "longest_run": "Our DFT code, PBEsol relaxation (6 atoms, 405 k-points, 7 steps): 53 s on 4 vCPUs (Intel Xeon)"}, {"method": "revPBE", "program": "our DFT code", "values": {"volume": 19.53, "a": 4.279, "c": 7.387}, "vCPU_hours": 0.25, "longest_run": "Our DFT code, revPBE relaxation (6 atoms, 405 k-points, 8 steps): 87 s on 4 vCPUs (Intel Xeon)"}, {"method": "RPBE", "program": "our DFT code", "values": {"volume": 19.7, "a": 4.289, "c": 7.421}, "vCPU_hours": 0.24, "longest_run": "Our DFT code, RPBE relaxation (6 atoms, 405 k-points, 10 steps): 78 s on 4 vCPUs (Intel Xeon)"}], "GGAs with dispersion forces": [{"method": "BEEF-vdW", "program": "VASP 6.6.1", "values": {"volume": 19.2, "a": 4.288, "c": 7.235}}, {"method": "optB86b-vdW", "program": "VASP 6.6.1", "values": {"volume": 18.52, "a": 4.235, "c": 7.155}}, {"method": "optB88-vdW", "program": "VASP 6.6.1", "values": {"volume": 18.88, "a": 4.252, "c": 7.236}}, {"method": "PBE+D3", "program": "our DFT code", "values": {"volume": 18.18, "a": 4.225, "c": 7.056}, "vCPU_hours": 0.24, "longest_run": "Our DFT code, PBE+D3 relaxation (6 atoms, 405 k-points, 8 steps): 79 s on 4 vCPUs (Intel Xeon)"}, {"method": "rev-vdW-DF2", "program": "VASP 6.6.1", "values": {"volume": 18.6, "a": 4.238, "c": 7.173}}, {"method": "revPBE+D3", "program": "our DFT code", "values": {"volume": 17.86, "a": 4.216, "c": 6.963}, "vCPU_hours": 0.24, "longest_run": "Our DFT code, revPBE+D3 relaxation (6 atoms, 405 k-points, 8 steps): 80 s on 4 vCPUs (Intel Xeon)"}, {"method": "rVV10", "program": "VASP 6.6.1", "values": {"volume": 19.32, "a": 4.294, "c": 7.258}}, {"method": "vdW-DF-cx", "program": "VASP 6.6.1", "values": {"volume": 18.24, "a": 4.219, "c": 7.102}}, {"method": "vdW-DF2", "program": "VASP 6.6.1", "values": {"volume": 20.61, "a": 4.361, "c": 7.508}}, {"method": "vdW-DF3-opt2", "program": "VASP 6.6.1", "values": {"volume": 18.5, "a": 4.234, "c": 7.149}}], "meta-GGAs": [{"method": "LAK", "program": "VASP 6.6.1", "values": {"volume": 19.42, "a": 4.281, "c": 7.34}}, {"method": "MS2", "program": "VASP 6.6.1", "values": {"volume": 18.09, "a": 4.208, "c": 7.078}}, {"method": "revTPSS", "program": "VASP 6.6.1", "values": {"volume": 18.15, "a": 4.212, "c": 7.088}}, {"method": "r²SCAN", "program": "our DFT code", "values": {"volume": 18.71, "a": 4.212, "c": 7.305}, "vCPU_hours": 0.16, "longest_run": "Our DFT code, r²SCAN single point with band energies (6 atoms, 600 k-points, bands at 168 k-points): 33 s on 4 vCPUs (Intel Xeon)"}, {"method": "r²SCAN", "program": "VASP 6.6.1", "values": {"volume": 18.72, "a": 4.211, "c": 7.312}}, {"method": "r²SCAN+D3", "program": "our DFT code", "values": {"volume": 18.3, "a": 4.201, "c": 7.185}, "vCPU_hours": 0.17, "longest_run": "Our DFT code, r²SCAN+D3 single point with band energies (6 atoms, 600 k-points, bands at 168 k-points): 35 s on 4 vCPUs (Intel Xeon)"}, {"method": "r²SCAN+D4", "program": "our DFT code", "values": {"volume": 18.48, "a": 4.207, "c": 7.234}, "vCPU_hours": 0.19, "longest_run": "Our DFT code, r²SCAN+D4 single point with band energies (6 atoms, 600 k-points, bands at 168 k-points): 34 s on 4 vCPUs (Intel Xeon)"}, {"method": "r²SCAN+rVV10", "program": "our DFT code", "values": {"volume": 18.42, "a": 4.207, "c": 7.211}, "vCPU_hours": 0.19, "longest_run": "Our DFT code, r²SCAN+rVV10 single point with band energies (6 atoms, 600 k-points, bands at 168 k-points): 35 s on 4 vCPUs (Intel Xeon)"}, {"method": "SCAN", "program": "VASP 6.6.1", "values": {"volume": 18.21, "a": 4.188, "c": 7.194}}], "hybrid functionals": [{"method": "B3LYP", "program": "our DFT code", "values": {"volume": 19.69, "a": 4.278, "c": 7.453}, "vCPU_hours": 1.4, "longest_run": "Our DFT code, B3LYP relaxation (6 atoms, 144 k-points, 6 steps): 4.6 min on 16 vCPUs (Intel Xeon)"}, {"method": "HSE06", "program": "our DFT code", "values": {"volume": 18.89, "a": 4.254, "c": 7.233}, "vCPU_hours": 1.8, "longest_run": "Our DFT code, HSE06 relaxation (6 atoms, 144 k-points, 7 steps): 6.2 min on 16 vCPUs (Intel Xeon)"}, {"method": "HSE06+D3", "program": "our DFT code", "values": {"volume": 17.73, "a": 4.202, "c": 6.957}, "vCPU_hours": 1.2, "longest_run": "Our DFT code, HSE06+D3 relaxation (6 atoms, 144 k-points, 8 steps): 3.7 min on 16 vCPUs (AMD EPYC)"}, {"method": "HSEsol", "program": "our DFT code", "values": {"volume": 18.22, "a": 4.218, "c": 7.095}, "vCPU_hours": 1.5, "longest_run": "Our DFT code, HSEsol relaxation (6 atoms, 144 k-points, 7 steps): 5.0 min on 16 vCPUs (Intel Xeon)"}, {"method": "PBE0", "program": "our DFT code", "values": {"volume": 18.82, "a": 4.256, "c": 7.199}, "vCPU_hours": 2.5, "longest_run": "Our DFT code, PBE0 relaxation (6 atoms, 144 k-points, 7 steps): 8.8 min on 16 vCPUs (Intel Xeon)"}, {"method": "r²SCAN0", "program": "our DFT code", "values": {"volume": 18.69, "a": 4.225, "c": 7.256}, "vCPU_hours": 3.0, "longest_run": "Our DFT code, r²SCAN0 relaxation (6 atoms, 144 k-points, 6 steps): 11 min on 16 vCPUs (Intel Xeon)"}, {"method": "r²SCANh", "program": "our DFT code", "values": {"volume": 18.68, "a": 4.216, "c": 7.284}, "vCPU_hours": 0.98, "longest_run": "Our DFT code, r²SCANh relaxation (6 atoms, 144 k-points, 4 steps): 3.1 min on 16 vCPUs (Intel Xeon)"}]}, "without_a_value": [{"methods": ["OFR2 in VASP"], "why": "Our set-up doesn't run it."}]}